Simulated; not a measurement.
{"formula": "CuAuGa", "space_group": "Ama2", "property": "relaxed structure and formation energy", "method": {"name": "r²SCAN", "program": "our DFT code", "known_error": "On alloys and other crystals with few anions or none in our tests, it missed measured formation enthalpies by 0.05 eV per atom and volumes by 1.5% on average. Its competing phases and elements may have used any of our builds. Put on one zero, their energies agreed within 0.13 meV per atom in nine of ten, but about one magnetic run in fifty ended in another state."}, "notes": ["A learned potential took the relaxation's first steps, and DFT finished it. No distortion of lower symmetry was looked for, except any that an order of spins or orbitals brings, so the crystal may be unstable against one.", "The values with spin–orbit coupling rest on a further run, with no atom moved. All the others leave it out. In our tests on six compounds, our DFT code and VASP differed by 0.01 eV per atom on average in the coupling's effect on the formation energy.", "The hull is built from a list of measured and predicted phases of these elements, in the same method. Most of those were relaxed by a learned potential and then loosely by DFT, which in a few left the potential's cell as it was.", "In our tests the cohesive energies of 22 transition metals missed by 0.4 eV per atom on average, and a compound carries its elements' errors in proportion.", "The states at the Fermi level are averaged over about 0.1 eV.", "The formation energy is relative to fcc Cu, fcc Au and α-Ga.", "Our list of phases has no other structure of this formula, so none was compared."], "structure": {"cell": {"a": 4.546, "b": 4.759, "c": 8.203}, "sites": [["Cu", "4b", 0.25, 0.1849, 0], ["Au", "4b", 0.25, 0.2034, 0.3286], ["Ga", "4b", 0.25, 0.1938, 0.6536]], "relaxed_in": "r²SCAN", "before_relaxation": {"source": "a calculated one from the Alexandria database", "space_group": "Ama2", "cell": {"a": 4.497, "b": 4.9, "c": 8.392}, "sites": [["Cu", "4b", 0.25, 0.1789, 0], ["Au", "4b", 0.25, 0.2049, 0.3273], ["Ga", "4b", 0.25, 0.1987, 0.651]]}}, "values": {"formation_energy_eV_per_atom": -0.102, "energy_above_hull_meV_per_atom": 52, "cohesive_energy_eV_per_atom": 3.49, "band_gap_eV": 0.0, "states_at_fermi_level_per_eV_per_atom": 0.27, "unenhanced_sommerfeld_coefficient_mJ_per_K2_per_mol_of_atoms": 0.64, "density_g_per_cm3": 12.36, "volume_Å3_per_atom": 14.79, "magnetic_order": "none", "formation_energy_with_spin_orbit_eV_per_atom": -0.113, "band_gap_with_spin_orbit_eV": 0.0, "states_at_fermi_level_with_spin_orbit_per_eV_per_atom": 0.28, "dimensions_of_bonding": 3, "is_polar": true, "nearest_neighbours_Å": {"Cu–Ga": 2.65, "Au–Ga": 2.67}, "neighbours": {"Cu": "5 Ga at 2.65 to 2.84 Å, 5 Au at 2.69 to 2.84 Å and 2 Cu at 2.87 Å [anticuboctahedron]", "Au": "5 Ga at 2.67 to 2.82 Å, 5 Cu at 2.69 to 2.84 Å and 2 Au at 2.99 Å [anticuboctahedron]", "Ga": "5 Cu at 2.65 to 2.84 Å, 5 Au at 2.67 to 2.82 Å and 2 Ga at 2.93 Å [anticuboctahedron]"}, "lowest_mixture_of_other_formulas": [{"formula": "AuGa", "space_group": "Pnma", "share_of_atoms": 0.556, "formation_energy_eV_per_atom": -0.219, "structure_is_from": "the Materials Project"}, {"formula": "Cu3Au", "space_group": "Pm-3m", "share_of_atoms": 0.222, "formation_energy_eV_per_atom": -0.041, "structure_is_from": "the Materials Project"}, {"formula": "Cu3Ga", "space_group": "P6_3/mmc", "share_of_atoms": 0.222, "formation_energy_eV_per_atom": -0.105, "structure_is_from": "the Materials Project"}], "energy_above_that_mixture_meV_per_atom": 52}, "notes_on_the_results": {"notes": ["No lower state came from starting with parallel spins."]}, "run_times": {"relaxation_and_ground_state": ["The learned potential PET-MAD, first guess at the structure, which DFT may not use (6 atoms): 13 s on 4 vCPUs (Intel Xeon).", "Our DFT code, r²SCAN single point, 5 runs (6 atoms): from 9 s (360 k-points, light settings) to 22 s (1,024 k-points) on 4 vCPUs (AMD EPYC), summing to 66 s.", "Our DFT code, r²SCAN relaxation (6 atoms, 448 k-points, 7 steps): 24 s on 4 vCPUs (AMD EPYC).", "Our DFT code, r²SCAN relaxation (6 atoms, 1,024 k-points, 6 steps): 17 s on 16 vCPUs (AMD EPYC).", "Our DFT code, r²SCAN single point with band energies (6 atoms, 480 k-points, bands at 394 k-points): 12 s on 16 vCPUs (AMD EPYC).", "Our DFT code, r²SCAN single point with density of states (6 atoms, 216 k-points, 1,728-point k-mesh for the density of states): 18 s on 4 vCPUs (AMD EPYC).", "Our DFT code, r²SCAN+SOC single point with density of states (6 atoms, 216 k-points, 1,728-point k-mesh for the density of states): 19 s on 16 vCPUs (AMD EPYC).", "Together these used 21 vCPU-minutes."]}}